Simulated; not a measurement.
{"formula": "HgBeS2", "space_group": "P-4m2", "property": "band gap", "method": {"name": "HSE06, without phonons or spin–orbit coupling, but for the values that name the coupling", "program": "dft", "known_error": "In our tests on 150 semiconductors to which it gave 1 to 4 eV, HSE06 missed the measured gap by 0.3 eV on average, and was up to about 1 eV too narrow in ionic ones."}, "notes": ["The change that spin–orbit coupling makes to the gap is from HSE06 made self-consistent with it."], "values": {"band_gap_eV": 2.08, "gap_type": "direct", "valence_top_at": "Γ", "conduction_bottom_at": "Γ", "least_direct_gap_eV": 2.08, "band_gap_with_spin_orbit_eV": 2.08, "least_direct_gap_with_spin_orbit_eV": 2.08}, "structure": {"cell": {"a": 3.706, "c": 5.678}, "sites": [["Hg", "1a", 0, 0, 0], ["Be", "1c", 0.5, 0.5, 0.5], ["S", "2g", 0, 0.5, 0.3059]], "relaxed_in": "r²SCAN", "starting_structure": "a calculated one from the Open Quantum Materials Database"}, "ground_state": {"method": "r²SCAN", "program": "dft", "energy_above_hull_meV_per_atom": 101, "band_gap_eV": 1.48, "band_gap_with_spin_orbit_eV": 1.47, "magnetic_order": "none"}, "run_times": {"this_property": ["HSE06 single point with band energies (4 atoms, 216 k-points, bands at 1 k-point): 8 s on 16 vCPUs (AMD EPYC).", "HSE06 single point (4 atoms, 75 k-points): 6 s on 16 vCPUs (AMD EPYC).", "HSE06+SOC single point (4 atoms, 75 k-points): 12 s on 16 vCPUs (AMD EPYC).", "Together these used 6.9 vCPU-minutes."]}}